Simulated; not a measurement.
{"formula": "Mn3Sn", "space_group": "P6_3/mmc", "property": "vacancy", "of": {"defect": "Sn vacancy", "ends_as": "Mn on Sn's site beside a vacancy of Mn", "charge": 0}, "method": {"name": "r²SCAN supercell, relaxed in a fixed cell", "program": "dft", "known_error": "In 25 pure metals the vacancy's energy was 0.3 eV from the measured one on average and up to 1.1 eV off; no alloy or metallic compound was checked, and of magnetic compounds only two oxides, whose O vacancies were 0.3 and 0.9 eV too high."}, "notes": ["It is in an antiferromagnetic supercell of 64 atoms that repeats every 10.9 Å.", "In the compound the chemical potential of Sn is at most its element's, and wherever it is lower, the vacancy costs less by as much.", "The values leave out spin–orbit coupling.", "The remaining notes are on the crystal's structure and ground state.", "A real form can lie above another if it is made at high pressure or temperature. DFT can also misrank two forms, as r²SCAN puts rutile above anatase, and hcp Co above bcc.", "r²SCAN can give a metal moments that are too large, or that the real one lacks, and can choose the wrong order.", "r²SCAN's large moments on Mn made several metals' volumes over 5% too large in our tests."], "caution": "The crystal's structure or ground state is in some doubt; see the notes after the results.", "values": {"formation_energy_with_its_atom_put_in_its_element_eV": 1.75, "the_same_with_no_atom_moved_eV": 2.81, "element_as": "grey Sn (space group Fd-3m)", "change_of_net_moment_muB": 0.6}, "structure": {"cell": {"a": 5.743, "c": 4.621}, "sites": [["Mn", "6h", 0.8381, 0.6762, 0.25], ["Sn", "2c", "1/3", "2/3", 0.25]], "relaxed_in": "r²SCAN", "starting_structure": "a measured one from the Crystallography Open Database"}, "ground_state": {"method": "r²SCAN", "program": "dft", "energy_above_hull_meV_per_atom": 17, "magnetic_order": "antiferromagnetic"}, "notes_on_the_results": {"notes": ["A magnetic order or a slight distortion makes its Sn atoms unlike, and this is the cheapest that was calculated.", "Relaxing moves the nearest atoms: 12 Mn by between 2.82 Å inwards and 0.08 Å outwards. One Mn atom moves into the empty site and leaves its own, so the defect is an antisite beside a vacancy of Mn. The distances that shorten by 0.4 Å or more, to under 3.6 Å, are 4 Mn–Mn from 4.97 to 2.78 Å, 1 Mn–Mn from 5.72 to 2.79 Å and 2 Mn–Mn from 4.06 to 2.82 Å.", "A learned potential (PET-OMat) gave DFT its first guesses. It also pushed the atoms around this vacancy to look for other minima, and the lowest that it reached in that way led DFT to the form that counts. Such a search can miss a still lower one. Also relaxed: another Sn from a pushed guess, 0.16 eV higher (its largest move is Mn's 2.93 Å and its tightest new contact is Mn–Mn at 2.70 Å); another Sn from its first guess, 0.88 eV higher (its largest move is Mn's 0.09 Å); Sn from its first guess, 1.00 eV higher (its largest move is Mn's 0.05 Å).", "The remaining notes are on the crystal's structure and ground state.", "The crystal lies 17 meV per atom above another structure of this formula, one built by analogy with a form of Ni₃Sn, in space group Pm-3m.", "A non-collinear magnetic order, of which none was calculated, is likely to be lower.", "In its magnetic order, a distortion strains the crystal by up to 0.4% and shifts atoms by up to 0.04 Å, which is averaged out in the structure that is given."]}, "run_times": {"this_property": ["The learned potential PET-OMat, relaxations of a supercell with a vacancy (63 atoms, 2 defect positions): 29 s on 16 vCPUs (Intel Xeon).", "r²SCAN relaxation in a fixed cell, 5 runs (16 k-points, spin-polarised): from 17 min to 43 min (both of those: 63 atoms, 4 steps) on 16 vCPUs, summing to 2.6 h.", "r²SCAN single point, 3 runs (spin-polarised): from 2.4 min (16 atoms, 756 k-points) to 9.4 min (63 atoms, 16 k-points) on 16 vCPUs, summing to 20 min.", "r²SCAN single point (16 atoms, 64 k-points, spin-polarised): 51 s on 4 vCPUs (AMD EPYC).", "r²SCAN single point (63 atoms, 189 k-points, spin-polarised): 2.5 h on 32 vCPUs (Intel Xeon).", "Together these used 127 vCPU-hours.", "Its runs, timed or not, include those on the perfect crystal, but not any shared ones behind its element's energy."]}}